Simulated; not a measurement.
{"formula": "Ru2TiSn", "space_group": "Fm-3m", "property": "Seebeck coefficient against doping and temperature", "of": {"carriers": "holes"}, "method": {"name": "Boltzmann equation at a constant relaxation time, on HSE06's bands with spin–orbit coupling, as our own script fitted them to its levels and r²SCAN's", "program": "The DFT code and BoltzTraP2 26.3.1", "known_error": "In our tests on five undoped semimetals at 300 K, it had the wrong sign in two, and missed the measured coefficients by 8 to 79 μV/K, while it gave another, Fe₂VAl, a false gap of about 1 eV. In later tests with the DFT code on ScAs and WSi₂, whose bands overlap by over 1 eV, it had the right signs, and missed their small coefficients by up to 7 μV/K. In our tests on 16 doped crystals with gaps under 1 eV in r²SCAN, it missed 66 measured coefficients by 20 μV/K in the median, and nine in ten by under 70."}, "notes": ["BoltzTraP2 interpolated the bands from 159 k-points that symmetry leaves distinct, and misses further points near the edges by about 2 meV.", "In an intermetallic compound of a transition metal, HSE06 can make the gap far too wide.", "Each mass is that of one parabolic band with as many holes and the same conductivity or Seebeck coefficient. Those are of the holes alone, and count the undoped crystal's own among them.", "While one sign of carrier conducts, the coefficient depends on how the relaxation time changes with energy, and not on its length. The second set of values has scattering in proportion to the density of states, which in doped crystals missed measurements by more, nearly always falling short, and sometimes had the wrong sign.", "The highest power factor is sought among the dopings of 10¹⁷ to 10²¹ per cm³ that give the coefficient the carriers' own sign, and leave the Fermi level within 0.5 eV of the gap.", "Doping only moves the Fermi level in the static crystal's bands, which is crude at 10²¹ per cm³. Phonon drag and polarons are left out, and whether the crystal can be so doped or so heated isn't calculated.", "The remaining notes are on the crystal's structure and ground state.", "In an intermetallic compound, boride, carbide or silicide of a transition metal, the gap in r²SCAN can be too wide as well as too narrow."], "caution": "Some of these results are doubtful; see the notes after them.", "values": {"net_doping_per_cm3": [1e+18, 1e+19, 1e+20, 1e+21], "seebeck_coefficient_microvolt_per_K": {"300 K": [408, 217, 68, null], "600 K": [470, 300, 124, null], "900 K": [274, 312, 168, null]}, "seebeck_coefficient_with_scattering_by_density_of_states_microvolt_per_K": {"300 K": [353, 170, 39, null], "600 K": [436, 248, 80, null], "900 K": [350, 283, 115, null]}, "conductivity_over_relaxation_time_1e18_per_ohm_m_s": {"300 K": [0.13, 1.3, 12, null], "600 K": [0.13, 1.2, 11, null], "900 K": [0.63, 1.3, 10, null]}, "undoped_seebeck_coefficient_microvolt_per_K": {"600 K": 369, "900 K": 255}, "undoped_seebeck_coefficient_with_scattering_by_density_of_states_microvolt_per_K": {"600 K": 543, "900 K": 358}, "undoped_conductivity_over_relaxation_time_1e18_per_ohm_m_s": {"600 K": 0.041, "900 K": 0.59}, "undoped_carriers_of_each_sign_per_cm3": {"600 K": 2.9e+17, "900 K": 4.6e+18}, "fermi_level_below_the_valence_band_top_eV": {"300 K": [-0.05, 0.01, 0.15, null], "600 K": [-0.16, -0.04, 0.13, null], "900 K": [-0.18, -0.11, 0.1, null]}, "conductivity_mass_in_electron_masses": {"300 K": [0.22, 0.22, 0.24, null], "600 K": [0.24, 0.24, 0.26, null], "900 K": [0.26, 0.26, 0.28, null]}, "seebeck_mass_in_electron_masses": {"300 K": [0.52, 0.52, 0.5, null], "600 K": [0.51, 0.51, 0.51, null], "900 K": [0.51, 0.51, 0.52, null]}, "highest_power_factor_over_relaxation_time_1e10_W_per_m_K2_s": {"300 K": 6.9, "600 K": 17, "900 K": 29}, "doping_at_that_power_factor_per_cm3": {"300 K": 3e+19, "600 K": 7e+19, "900 K": 1e+20}, "seebeck_coefficient_at_that_power_factor_microvolt_per_K": {"300 K": 143, "600 K": 147, "900 K": 147}, "gap_of_these_bands_eV": 0.66}, "structure": {"cell": {"a": 6.252}, "sites": [["Ru", "8c", 0.25, 0.25, 0.25], ["Ti", "4a", 0, 0, 0], ["Sn", "4b", 0.5, 0.5, 0.5]], "relaxed_in": "r²SCAN", "starting_structure": "a calculated one from the Materials Cloud three-dimensional crystals database, as copied in the data set Massive Atomic Diversity"}, "ground_state": {"method": "r²SCAN", "program": "dft", "energy_above_hull_meV_per_atom": 0, "magnetic_order": "none"}, "notes_on_the_results": {"notes": ["The bands are r²SCAN's, corrected by a fit to HSE06's own levels at 69 k-points. Near the edges the fit misses a point that is left out of it by about 7 meV, on average.", "The bands have a gap of 0.66 eV, against a gap of 0.14 eV in r²SCAN with spin–orbit coupling.", "Within 0.3 eV of their top, the valence bands have maxima at Γ (one valley, shared by 3 bands).", "The undoped crystal's own electrons and holes change the coefficient by 10 μV/K or more up to 10¹⁸ per cm³ at 600 K and up to 10¹⁹ at 900 K, and the second set's often at heavier doping and lower temperature too. Those values hang on the gap, and on giving electrons and holes the same relaxation time.", "The undoped values hang on the gap, and the coefficient above all on the assumption that electrons and holes have the same relaxation time. At 300 K the gap is too wide for the sums to give them.", "A null Seebeck coefficient at one doping is where the Fermi level would lie over 0.5 eV beyond the gap, which wasn't calculated."]}, "run_times": {"this_property": ["r²SCAN+SOC single point with band energies, 7 runs (4 atoms, 7×7×7 k-mesh): from 6 s (bands at 4 k-points) to 23 s (bands at 85 k-points) on 4 vCPUs (AMD EPYC), summing to 76 s.", "Gaussian-process model of a hybrid's correction to the bands, 4 runs: 1 s each on 4 vCPUs (Intel Xeon), summing to 4 s.", "HSE06+SOC single point with band energies, 3 runs (4 atoms, 5×5×5 k-mesh, light settings): from 37 s (bands at 18 k-points) to 48 s (bands at 23 k-points) on 16 vCPUs (AMD EPYC), summing to 2.1 min.", "BoltzTraP2, band interpolation and Boltzmann transport (4 atoms, 8 bands, 159 irreducible k-points): 18 s on 4 vCPUs (Intel Xeon).", "BoltzTraP2, band interpolation and search for valleys (4 atoms, 8 bands, 159 irreducible k-points): 21 s on 4 vCPUs (Intel Xeon).", "Together these used 42 vCPU-minutes."]}}